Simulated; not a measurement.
{"formula": "Ca2MgAl", "space_group": "Fm-3m", "property": "orbital make-up of the electronic states", "method": {"name": "r²SCAN, with Löwdin's projections of the states", "program": "our DFT code", "known_error": "In our tests on 61 crystals, our DFT code and VASP agreed within 0.05 eV on a centre and 1 point on a share nine times in ten, but another choice of orbitals often changes a share by 10 to 60% of itself, and typically moves a centre by 0.1 eV, or by 0.3 for an early metal's d and 0.7 for a metal's p."}, "notes": ["Our DFT code projects the states on free atoms' orbitals, made orthogonal by Löwdin's method, and our own script averages over energy, so counts and shares are approximate.", "A shell's centre is the mean energy of the middle 80% of its filled states, over all its element's atoms, and its marks are the means around their 10% and 90% points. Its count includes its share of the bonds, so a formally empty shell has one too.", "Energies are from the Fermi level, and states are counted down to −17 eV. A shell may have gaps between its marks, so its centre is a mean and needn't be a level. Weight in a distant band can pull a mark far out, and the centre too.", "Densities of states are of both spins, and are converged to about 5%, except beside narrow peaks and in dips. Those at the Fermi level are averaged over about 0.1 eV, so beside a steep edge they take in its tail.", "The rest of the states lies in shells that aren't named, such as most elements' outer s, or in no orbital, as between the atoms. Most metals' empty p shells aren't projected on, so their neighbours' counts and shares take in part of that weight.", "The empty d shell of Ca is projected on for the shares, and not for the counts.", "The d shell of Ca is wide enough to take in part of the neighbours' states, so its weight at the Fermi level can be too high."], "structure": {"cell": {"a": 7.632}, "sites": [["Ca", "8c", 0.25, 0.25, 0.25], ["Mg", "4a", 0, 0, 0], ["Al", "4b", 0.5, 0.5, 0.5]], "relaxed_in": "r²SCAN", "starting_structure": "a calculated one from the Alexandria database"}, "values": {"filled_shells": {"Al 3p": {"electrons_per_atom": 3.6, "centre_eV": -1.24, "lower_mark_eV": -3.0, "upper_mark_eV": -0.4}}, "states_at_the_fermi_level_per_eV_per_atom": 0.48, "mean_states_per_eV_per_atom_in_ranges_from_the_fermi_level": {"−1.5 to 0 eV": 0.66, "−0.3 to 0 eV": 0.4, "0 to 0.3 eV": 0.55, "0 to 1.5 eV": 0.51}, "shares_at_the_fermi_level_percent": {"Ca 3d": 47, "Al 3p": 30, "the rest": 23}, "states_at_the_fermi_level_per_eV_per_atom_of_its_element": {"Ca 3d": 0.45, "Al 3p": 0.58}}, "ground_state": {"method": "r²SCAN", "program": "our DFT code", "energy_above_hull_meV_per_atom": 35, "magnetic_order": "none"}, "notes_on_the_results": {"notes": ["Within 1.5 eV of the Fermi level the density of states, per eV and atom and averaged over about 0.1 eV, is highest (1.07) at −0.85 eV. It stays above half of that from −1.18 to −0.33 eV. Within 1.5 eV of the Fermi level it is lowest (0.23) at +0.40 eV."]}, "run_times": {"this_property": ["Our DFT code, r²SCAN single point with density of states, 2 runs (4 atoms, 8×8×8 k-mesh, 15×15×15 k-mesh for the density of states): 10 to 12 s each on 4 vCPUs (AMD EPYC).", "Of these, the runs added for the analysis of the shells (methods run: r²SCAN) used 40 vCPU-seconds.", "Of these, the runs added for the analysis of the Fermi level (methods run: r²SCAN) used 48 vCPU-seconds.", "A calculation may also rest on runs that weren't added for it."]}}